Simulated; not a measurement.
{"formula": "YFe12B6", "space_group": "R-3m", "property": "plasma frequency and Fermi velocity", "method": {"name": "r²SCAN", "program": "The DFT code and BoltzTraP2 26.3.1", "known_error": "In our tests on 28 metals, its plasma frequencies missed the measured ones by 13% in the median and were mostly too high, most of all in the magnets Fe and FeSn, at 1.7 and 2.6 times the measured."}, "notes": ["BoltzTraP2 interpolated the bands from 344 irreducible k-points. The sums over the Fermi surface are at 300 K, without spin–orbit coupling. The plasma frequency is Drude's, unscreened. All electrons are taken to have one mean free path λ, which isn't calculated. Correlations that make electrons heavier are left out.", "These are the figures of the magnetic order that is given, and can change much with that order.", "The remaining notes are on the crystal's structure and ground state.", "r²SCAN puts the magnetic metals Cr, Fe and Co too low in energy beside many of their compounds, so one that has been made can seem unstable, most of all where that element is among its competing phases.", "r²SCAN can give a metal moments that are too large, or that the real one lacks, and can choose the wrong order."], "structure": {"cell": {"a": 9.622, "c": 7.418}, "sites": [["Y", "3a", 0, 0, 0], ["Fe", "18g", 0.3749, 0, 0.5], ["Fe", "18h", 0.0892, 0.9108, 0.3593], ["B", "18h", 0.1548, 0.8452, 0.6083]], "relaxed_in": "r²SCAN", "starting_structure": "a calculated one from the Alexandria database"}, "values": {"plasma_frequency_eV": 3.17, "rms_fermi_velocity_1e5_m_per_s": 2.61, "resistivity_times_mean_free_path_1e-16_ohm_m2": 15.6, "lowest_plasma_frequency_eV": 3.09, "highest_plasma_frequency_eV": 3.2, "resistivity_times_mean_free_path_along_best_axis_1e-16_ohm_m2": 14.1, "resistivity_times_mean_free_path_along_worst_axis_1e-16_ohm_m2": 16.5, "spin_polarisation_of_current_percent": 60}, "ground_state": {"method": "r²SCAN", "program": "dft", "energy_above_hull_meV_per_atom": 73, "magnetic_order": "ferromagnetic"}, "notes_on_the_results": {"notes": ["The plasma frequency is 3.20 eV in the ab plane and 3.09 along c, with a root mean square of 3.17.", "The resistivity times λ is 16.5 × 10⁻¹⁶ Ω m² in the ab plane and 14.1 along c, with a harmonic mean of 15.6.", "The mean plasma frequency is 2.83 eV for the majority spin and 1.41 eV for the minority spin, which add in squares. In these sums the two spins have 0.19 and 0.40 states per eV and atom, with root-mean-square velocities of 4.13 and 1.42 × 10⁵ m/s. With one relaxation time, the current's spin polarisation is 60%, in favour of the majority spin."]}, "run_times": {"this_property": ["r²SCAN single point with band energies, 8 runs (19 atoms, 400 k-points, spin-polarised): from 44 s (bands at 55 k-points) to 83 s (bands at 160 k-points) on 16 vCPUs (Intel Xeon), summing to 8.2 min.", "BoltzTraP2, band interpolation and Boltzmann transport, 3 runs (19 atoms, 18 bands): from 6 s (146 irreducible k-points) to 8 s (344 irreducible k-points) on 4 vCPUs (AMD EPYC), summing to 22 s.", "Together these used 2.2 vCPU-hours."]}}